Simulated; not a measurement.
{"material": "KSbO₃/BiScO₃ on BiScO₃(001)", "family": "junctions of perovskite oxides", "design": {"substrate": "BiScO3", "face": "001", "first": "KSbO3", "second": "BiScO3"}, "method": "PAW at 520 eV. Each layer is relaxed in r²SCAN as a strained bulk crystal. Its band edges are those of a dielectric-dependent hybrid, which is PBE0 with its share of exact exchange set once to the inverse of the layer's electronic permittivity in r²SCAN. r²SCAN adds the shifts from a finer k-mesh and from spin–orbit coupling. The potentials at the atoms of an r²SCAN superlattice line up the two layers, whose middles are held while the interfaces relax, and the barriers are the mean of its two interfaces'.", "check_against_measurements": {"summary": "The barrier for holes was compared with five measured junctions (Schafranek et al., 2011; Treske et al., 2015; Baniecki et al., 2017; Kim et al., 2019; Hoffmann et al., 2026), which are too few for a verdict. Two of the five are photoemission values that their authors think 0.3 and 0.4 eV too small, and two more junctions were left out since laboratories disagree. Its mean error was 0.58 eV in a value, more than the measured values' mean size of 0.34 eV, and 0.43 eV in a change between two junctions, which beats predicting no change (0.73 eV) only through one of the five. Two barriers calculated as 1.1 eV were measured as 0.16 and 0.30 eV, and one calculated as −0.54 eV as 0.15 eV. HSE06, which hadn't been chosen beforehand, did better on the same five, with 0.37 eV in a value and 0.16 eV in a change. The barrier for electrons did worse than predicting no change, with a mean error of 1.2 eV on six junctions, whose values were derived from valence offsets and gaps, or from tunnelling fits that their authors call underestimates (Kim et al., 2017 and 2019; Cho et al., 2021). Alloys and the gaps are unchecked.", "properties": {"barrier for holes": {"bar": "missed, with too few cases, an error in a change of 0.43 eV, against a bar of 0.35 and 0.73 for predicting no change, and an error in a value of 0.58 eV, against a bar of 0.17", "least_change_taken_as_resolved": "0.75 eV"}}, "failed": {"barrier for electrons": "an error in a change of 0.83 eV, against a bar of 0.13 and 0.27 for predicting no change"}}, "no_result": "A layer has next to no gap in r²SCAN, so it has no permittivity to set the hybrid by.", "run_times": ["r²SCAN relaxation of a strained layer in the DFT code, 4 runs (20 atoms): 30 to 66 s each on 16 vCPUs (AMD EPYC, Intel Xeon).", "r²SCAN bands and permittivity of a strained layer in the DFT code, with no result: 13 s on 16 vCPUs (Intel Xeon).", "r²SCAN bands and permittivity of a strained layer in the DFT code (20 atoms): 56 s on 16 vCPUs (AMD EPYC).", "r²SCAN relaxation of the superlattice (120 atoms): 315 s on 16 vCPUs (AMD EPYC)."]}